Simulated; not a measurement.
{"material": "amorphous Ge₃₀Te₃₆Se₃₄", "nominal_atomic_percent": {"Ge": 30.0, "Se": 34.0, "Te": 36.0}, "how_its_cells_were_made": "A learned potential (a NEP) cooled 6 melts of about 100 atoms (starting temperature 1200 K) at 0.7 K/ps, under 0.3 GPa, and another, PET-MAD, annealed them. VASP, in r²SCAN+rVV10 without spin, then relaxed each glass's atoms and volume at 0 K. The melts were cooled under a load, which was chosen to bring six trial glasses near their measured densities. So fast a quench leaves more disorder than a real glass has, and the composition may really crystallise or unmix.", "cells": 6, "density": {"method": "The volume that VASP's r²SCAN+rVV10 gave after the learned potential's quench.", "known_error": "It was about 4% under the measured density in 32 chalcogenide glasses and films.", "g_per_cm3": 4.84}, "thermal_conductivity": {"method": "Calculated by the harmonic theory of Allen and Feldman, in r²SCAN+rVV10 without spin, by our plane-wave PAW DFT code. That relaxed each cell's atoms again at its volume, to 0.003 eV/Å, and found its force constants by perturbation theory, at 300 eV and Γ. They were interpolated to 4×4×4 wavevectors, with the long-ranged forces of the Born charges. A mode's diffusivity sums its couplings to the others by the heat flux, and we gave that sum's delta function a Gaussian's standard deviation of 0.33 to 0.35 meV, which is four spacings of the lower half of the modes. The modes have Bose–Einstein statistics, and the structure is frozen at every temperature. Anharmonicity, the long free paths of sound waves, any electrons' heat and a film's interfaces are left out.", "known_error": "It usually reads low, and it failed its check on changes. For about 35 chalcogenide glasses and films at room temperature, it gave a median of about 0.75 of the measured value, and 0.6 to 1.15 for eight in ten. Most bulk selenides read about 0.7, as did Ge₂Sb₂Te₅, the best-measured film, while one laboratory's films and two Te-rich glasses mostly read high. It followed the changes among bulk Ge–Ga–Se glasses, but among like tellurides it did worse than assuming none. Other temperatures are unchecked, and many such glasses soften or crystallise below 600 K.", "numerical_tests": "In tests on about ten chalcogenide cells, another k-point moved the value at 300 K by up to 4%, and the recommended 500 eV by about 1% at most. Leaving out the Born charges' forces lowered it by 2 to 6%. VASP's force constants, with our own sum, gave 7% more in one cell. Twice the atoms moved GeSe₂'s by −1 ± 3%.", "at_300_k_w_per_m_k": 0.131, "its_standard_error_over_the_cells": 0.002, "by_cell_at_300_k_w_per_m_k": {"1": 0.125, "2": 0.135, "3": 0.125, "4": 0.137, "5": 0.137, "6": 0.125}, "thermal_diffusivity_at_300_k_mm2_per_s": 0.107, "by_temperature_w_per_m_k": {"100 K": 0.121, "150 K": 0.126, "200 K": 0.129, "250 K": 0.13, "300 K": 0.131, "400 K": 0.131, "500 K": 0.132, "600 K": 0.132}}, "minimum_thermal_conductivity": {"method": "Cahill and Pohl's formula, for comparison, with the speeds of sound from Voigt's averages of VASP's r²SCAN+rVV10 elastic constants. For those a learned potential proposed how the ions follow a strain.", "known_error": "It reads high. For about 35 chalcogenides, the value at 300 K was a median 1.3 times the measured one, and 1.1 to 2.1 for eight in ten. Such cells' Young's moduli average about 14% under the measured ones, so the speeds are probably a little low.", "longitudinal_and_transverse_speeds_km_per_s": [2.22, 1.23], "at_300_k_w_per_m_k": 0.25, "at_high_temperature_w_per_m_k": 0.26}, "thermodynamics": {"method": "Our harmonic sums over the same r²SCAN+rVV10 modes of our DFT code, at constant volume.", "known_error": "They weren't checked against measurements. They leave out anharmonicity, expansion, the glass transition and the configurational entropy.", "heat_capacity_j_per_g_k": {"100 K": 0.193, "150 K": 0.225, "200 K": 0.24, "250 K": 0.248, "300 K": 0.252, "400 K": 0.257, "500 K": 0.259, "600 K": 0.261}, "vibrational_entropy_at_300_k_j_per_k_and_mole_of_atoms": 43.6, "zero_point_energy_mev_per_atom": 24.2}, "vibrations": {"method": "Our sums over the same harmonic r²SCAN+rVV10 modes and Allen–Feldman diffusivities of our DFT code, with the cells pooled. A participation ratio is 1 where all atoms share a mode's energy equally.", "known_error": "They weren't checked against measurements. In four cells of various glasses, VASP's wavenumbers agreed within about 5 cm⁻¹ (root mean square). So small a cell describes the lowest band poorly, and overstates a localised mode's participation ratio.", "columns": ["per cent of the modes", "their mean diffusivity in mm²/s", "per cent of the conductivity at 300 K", "their mean participation ratio at Γ", "per cent of the infrared intensity at Γ, by the Born charges of every cell"], "by_wavenumber_per_cm": {"0 to 20": [2.9, 0.441, 12.3, 0.33, 0.5], "20 to 40": [9.7, 0.267, 25.3, 0.41, 2.0], "40 to 60": [12.5, 0.192, 23.5, 0.43, 3.7], "60 to 80": [13.0, 0.136, 17.1, 0.44, 4.6], "80 to 100": [10.9, 0.097, 10.1, 0.4, 5.0], "100 to 120": [6.6, 0.06, 3.8, 0.28, 4.9], "120 to 140": [4.1, 0.03, 1.2, 0.18, 3.8], "140 to 160": [5.0, 0.023, 1.1, 0.14, 4.8], "160 to 180": [5.5, 0.016, 0.8, 0.12, 4.5], "180 to 200": [4.0, 0.011, 0.4, 0.08, 5.7], "200 to 220": [4.2, 0.013, 0.5, 0.09, 7.9], "220 to 240": [5.9, 0.023, 1.2, 0.11, 16.6], "240 to 260": [5.8, 0.03, 1.5, 0.12, 17.1], "260 to 280": [4.6, 0.019, 0.8, 0.11, 8.6], "280 to 300": [3.6, 0.012, 0.4, 0.09, 6.5], "300 to 320": [1.6, 0.006, 0.1, 0.05, 3.8]}}, "dielectric_response": {"method": "Perturbation theory in r²SCAN+rVV10 by our DFT code, on one shifted k-point, with the ions' part from the harmonic modes at Γ. One soft mode can dominate that part in a cell, so these are medians over every cell.", "known_error": "These weren't checked against measurements, and defect levels in a quenched cell's gap can inflate them. In 99 chalcogenide cells the electronic constant was a median 6% above that of a method in VASP, and the static one 9%. In cells 1, 2, 3, 4 and 6, the program warned that the k-points may be too few for this response.", "electronic_dielectric_constant": 10.4, "static_dielectric_constant": 17.5, "mean_born_charges_e": {"Ge": 2.32, "Se": -1.59, "Te": -0.39}}, "run_times": ["r²SCAN+rVV10 relaxation, perturbation theory with a field and Allen–Feldman sums in our DFT code, 6 runs (100 atoms): 1,267 to 3,711 s each on 16 vCPUs (AMD EPYC, Intel Xeon)."]}